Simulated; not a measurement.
{"formula": "C8H14CuO12", "space_group": "P2_1", "property": "orbital make-up of the electronic states", "method": {"name": "r²SCAN+rVV10, with Löwdin's projections of the states", "program": "our DFT code", "known_error": "In our tests on 61 crystals, our DFT code and VASP agreed within 0.05 eV on a centre and 1 point on a share nine times in ten, but another choice of orbitals often changes a share by 10 to 60% of itself, and typically moves a centre by 0.1 eV, or by 0.3 for an early metal's d and 0.7 for a metal's p."}, "notes": ["Our DFT code projects the states on free atoms' orbitals, made orthogonal by Löwdin's method, and our own script averages over energy, so counts and shares are approximate.", "A shell's centre is the mean energy of the middle 80% of its filled states, over all its element's atoms, and its marks are the means around their 10% and 90% points. Its count includes its share of the bonds, so a formally empty shell has one too.", "What a shell has below the lowest energy that is counted, as in the 2s bands of N, O and F, is left out, so its count can be short.", "Energies are from the valence-band top, and states are counted down to −12 eV. A shell may have gaps between its marks, so its centre is a mean and needn't be a level. Weight in a distant band can pull a mark far out, and the centre too.", "The shares of the highest filled and the lowest empty state are means over any states that are degenerate with them. Those within 0.3 eV can differ, since a flatter band nearby can outweigh that state.", "The rest of the states lies in shells that aren't named, such as most elements' outer s, or in no orbital, as between the atoms. Most metals' empty p shells aren't projected on, so their neighbours' counts and shares take in part of that weight.", "The remaining notes are on the crystal's structure and ground state.", "r²SCAN binds monovalent Cu in oxides too weakly against divalent Cu and the metal, by about 0.1 eV for each Cu atom in our test against measurement. So it makes Cu₂O unstable against CuO and Cu, though the real one is stable.", "Without a U, the gap in r²SCAN+rVV10 of a compound with moments on an open d shell can be several times too narrow.", "r²SCAN+rVV10 can choose the wrong magnetic order, or give one to a crystal that really has none."], "caution": "The crystal's structure or ground state is in some doubt; see the notes after the results.", "structure": {"cell": {"a": 7.529, "b": 10.064, "c": 7.907, "beta": 93.15}, "sites": [["Cu", "2a", 0.2267, 0.0008, 0.2409], ["H", "2a", -0.0078, 0.1595, 0.6437], ["H", "2a", 0.0591, 0.5469, 0.1938], ["H", "2a", 0.059, 0.7408, -0.0113], ["H", "2a", 0.0934, 0.402, 0.8745], ["H", "2a", 0.0763, 0.8695, 0.5654], ["H", "2a", 0.1403, 0.6028, 0.6469], ["H", "2a", 0.2085, 0.4888, 0.5316], ["H", "2a", 0.3101, 0.4993, 0.0237], ["H", "2a", 0.3844, 0.3973, 0.897], ["H", "2a", 0.3864, 0.2685, 0.1713], ["H", "2a", 0.4359, 0.1432, 0.777], ["H", "2a", 0.4415, 0.4412, 0.3882], ["H", "2a", 0.4444, 0.5917, 0.661], ["H", "2a", 0.492, 0.3204, 0.5451], ["C", "2a", 0.0054, 0.1413, 0.7797], ["C", "2a", 0.0863, 0.7516, 0.1257], ["C", "2a", 0.1825, 0.2554, 0.3428], ["C", "2a", 0.1974, 0.1292, 0.8402], ["C", "2a", 0.2879, 0.7451, 0.1549], ["C", "2a", 0.3187, 0.8428, 0.6467], ["C", "2a", 0.3777, 0.2455, 0.3061], ["C", "2a", 0.4938, 0.3406, 0.4098], ["O", "2a", 0.0282, 0.8794, 0.1795], ["O", "2a", 0.0894, 0.1505, 0.3174], ["O", "2a", 0.1206, 0.3631, 0.3904], ["O", "2a", 0.2009, 0.8747, 0.5224], ["O", "2a", 0.2446, 0.1037, 0.9868], ["O", "2a", 0.2469, 0.5611, 0.6072], ["O", "2a", 0.2821, 0.4164, 0.9626], ["O", "2a", 0.2791, 0.8196, 0.7907], ["O", "2a", 0.3112, 0.1506, 0.7224], ["O", "2a", 0.364, 0.6353, 0.148], ["O", "2a", 0.3717, 0.853, 0.1854], ["O", "2a", 0.4237, 0.1092, 0.3356]], "relaxed_in": "r²SCAN+rVV10", "starting_structure": "a measured one from the Crystallography Open Database"}, "values": {"filled_shells": {"Cu 3d": {"electrons_per_atom": 9.2, "centre_eV": -1.78, "lower_mark_eV": -4.4, "upper_mark_eV": -0.3}, "H 1s": {"electrons_per_atom": 0.5, "centre_eV": -6.21, "lower_mark_eV": -9.2, "upper_mark_eV": -2.8}, "C 2p": {"electrons_per_atom": 2.2, "centre_eV": -5.61, "lower_mark_eV": -8.4, "upper_mark_eV": -2.3}, "O 2p": {"electrons_per_atom": 4.7, "centre_eV": -4.1, "lower_mark_eV": -8.2, "upper_mark_eV": -1.2}}, "shares_within_0.3_eV_of_the_valence_band_top_percent": {"Cu 3d": 65, "O 2p": 28, "C 2p": 2, "the rest": 5}, "shares_within_0.3_eV_of_the_conduction_band_bottom_percent": {"Cu 3d": 67, "O 2p": 25, "C 2p": 2, "H 1s": 1, "the rest": 5}, "shares_of_the_highest_filled_state_percent": {"Cu 3d": 66, "O 2p": 27, "C 2p": 2, "the rest": 5}, "shares_of_the_lowest_empty_state_percent": {"Cu 3d": 67, "O 2p": 25, "C 2p": 2, "H 1s": 1, "the rest": 6}, "other_spins_edge_below_the_valence_band_top_eV": 0.3, "other_spins_edge_above_the_conduction_band_bottom_eV": 2.76, "top_and_bottom_have_opposite_spins": false}, "ground_state": {"method": "r²SCAN+rVV10", "program": "our DFT code", "energy_above_hull_meV_per_atom": 110, "magnetic_order": "ferromagnetic", "kind_of_order_is_decided_in_this_method": false}, "notes_on_the_results": {"notes": ["The remaining notes are on the crystal's structure and ground state.", "Its volume ends 6% smaller than in the measured structure from which it began. The calculation leaves out thermal and zero-point expansion.", "The magnetic order is undecided, since the lowest states are too close to rank with confidence. The spins lie 7.1 Å or more apart and hardly couple, so they would be paramagnetic at all but the lowest temperatures."]}, "run_times": {"this_property": ["Our DFT code, r²SCAN+rVV10 single point with density of states (70 atoms, 48 k-points, 336-point k-mesh for the density of states, spin-polarised): 21 min on 16 vCPUs (Intel Xeon)."]}}